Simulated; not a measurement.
{"formula": "Ag3In", "space_group": "P6_3/mmc", "property": "Bader charges", "method": {"name": "r²SCAN, with Bader's analysis of the density", "program": "our DFT code", "known_error": "In our tests on over 100 crystals, our DFT code's and VASP's mean charges of an element differed by 0.01 e in the median, and by about 0.3 e at most, in perchlorates, where our DFT code's match a calculation with all the electrons."}, "notes": ["A Bader charge is not an oxidation state: in a salt it's usually smaller, and in an alloy it also counts how the atoms share the space.", "Our own script averages the atoms' charges, and gives any maximum of the density on a bond between two like atoms of a non-metal or metalloid to those atoms.", "Electrons between the atoms, as in an electride, count as an atom's unless the density has a maximum there."], "structure": {"cell": {"a": 5.944, "c": 4.797}, "sites": [["Ag", "6h", 0.8354, 0.6708, 0.25], ["In", "2c", "1/3", "2/3", 0.25]], "relaxed_in": "r²SCAN", "starting_structure": "a calculated one from the Alexandria database"}, "values": {"mean_charges_e": {"Ag": -0.14, "In": 0.42}, "mean_basin_volumes_Å3": {"Ag": 18.3, "In": 18.6}}, "ground_state": {"method": "r²SCAN", "program": "our DFT code", "energy_above_hull_meV_per_atom": 0, "magnetic_order": "none"}, "run_times": {"this_property": ["Our DFT code, r²SCAN single point with Bader charges (8 atoms, 891 k-points): 11 s on 4 vCPUs (AMD EPYC)."]}}